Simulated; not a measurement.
{"formula": "Sc2(CN2)3", "space_group": "R-3c", "property": "point defect", "of": {"defect": "Yb on Sc's site"}, "method": {"name": "r²SCAN supercell at one k-point, searched from several starting structures in PBEsol, corrected for its size, and set against HSE06's band edges", "program": "VASP 6.6.1, with our DFT code for the band edges and the permittivity, and pydefect 0.10.1 for the correction", "known_error": "Levels of a 4f shell weren't checked against measurement, but in r²SCAN Eu's lay 1.1 and 2.9 eV nearer the valence band, in two crystals, than an empirical model of spectra puts them; formation energies were 0.5 eV off for Schottky and Frenkel pairs, nearly all in halides, and a like calculation of neutral oxygen vacancies was 0.8 eV off."}, "notes": ["Charges from +3 to −1 were calculated, in a supercell of 66 atoms whose images lie 10.2 Å apart. There, at one mean-value k-point, away from Γ, VASP relaxed 15 defect structures with PBEsol, and then, with r²SCAN, the best at each charge that the defect held. A relaxation stops, often at its first step in the second functional, once it is predicted to gain under 4 meV more in the first or 8 meV in the second, and that gain is counted. One that runs out of steps may have up to 50 meV left. The size correction (after Kumagai and Oba) uses a static permittivity of 7.6 to 18.4 by axis.", "Each charge's spin was chosen at a k-point that splits degenerate levels, and in PBEsol unless another came close there, so a higher one may be the true one. Only the nearest neighbours are listed, so longer bonds may be left out.", "The remaining notes are on the crystal's structure and ground state.", "The gap in r²SCAN is typically 20 to 30% too narrow, by our tests."], "caution": "Some of these results are doubtful; see the notes after them.", "structure": {"cell": {"a": 5.958, "c": 28.96}, "sites": [["Sc", "12c", 0, 0, 0.1649], ["C", "18e", 0.3026, 0, 0.25], ["N", "36f", 0.0011, 0.4021, 0.957]], "relaxed_in": "r²SCAN", "starting_structure": "a calculated one from the Materials Project"}, "values": {"stable_charges": null, "transition_levels": null, "formation_energy_with_fermi_level_at_valence_band_top_eV": null, "formation_energy_with_fermi_level_in_mid_gap_eV": null}, "ground_state": {"method": "r²SCAN", "program": "our DFT code", "energy_above_hull_meV_per_atom": 0, "magnetic_order": "none"}, "notes_on_the_results": {"notes": ["The band edges are HSE06's, by our DFT code, 4.7 eV apart. Aligned by the mean electrostatic potential, HSE06's valence-band top lies 0.46 eV below r²SCAN's, and its conduction-band bottom 0.50 eV above r²SCAN's, whose gap is 3.71 eV with the supercell's settings. Unless it is said below, a deep level stays put while those edges move, so its depth changes by that edge's shift.", "The defect's levels aren't settled, since at a charge of +3, +2, +1, 0 and −1 a run didn't finish or didn't settle.", "The study goes on without counting those runs of the defect, so none of the numbers below is settled. That leaves no calculated state at a charge of +3, +2, 0 and −1, though one there may be stable. It may lie far lower, so any formation energy below may be far too high, and any charge beyond those that were calculated is a guess. As the Fermi level rises through the gap, the defect's charge goes from +1 to 0. (+1/0) isn't settled: at a charge of 0, a state that holds its electron may be missing. It isn't known whether the defect can turn negative. At a charge of +1 the hole has a wide orbital made of the band's own states, so that hole's energy is counted from the valence-band top, and moves with it from r²SCAN to HSE06.", "At a charge of +1, with two unpaired electrons and 44% of the atoms' spin on one Yb, it has 6 N at 2.26 to 2.32 Å, where Sc had 6 N at 2.18 to 2.23 Å.", "Formation energy, not settled: 2.45 eV with the Fermi level in mid-gap (0.11 eV at the valence-band top and 4.58 eV or less at the conduction-band bottom), with chemical potentials, counted from the elements at 0 K, of −3.48 eV for Yb and −4.16 eV for Sc, in equilibrium with elemental C, solid ScN from the Materials Project and solid Yb₂(CN₂)₃ from the Materials Project. By these energies the crystal can't form from N₂ at 1000 K and 1 bar (−1.03 eV for N), so the growth that needs the least of that gas is taken, whether or not it is the best.", "At a charge of +3, +2, +1, 0 and −1 at least one starting structure didn't settle, or rearranged the whole cell, and is left out. Where Yb has a partly filled d or f shell, its levels are less sure, since r²SCAN misplaces such a shell. Spin–orbit coupling is left out, though it is strong in the f shell of Yb."]}, "run_times": {"this_property": ["Our DFT code, r²SCAN single point (22 atoms, 32 k-points): 6 s on 4 vCPUs (AMD EPYC 9R45).", "Our DFT code, HSE06 single point with band energies (22 atoms, 25 k-points, bands at 6 k-points): 93 s on 16 vCPUs (AMD EPYC).", "Our DFT code, r²SCAN single point with band energies (22 atoms, 64 k-points, bands at 4 k-points): 9 s on 4 vCPUs (AMD EPYC).", "Our DFT code, r²SCAN DFPT Γ-point phonons, permittivity and Born charges with their ground state (22 atoms, 32 k-points, further k-points of its own for the field's response): 82 s on 4 vCPUs (Intel Xeon 6975P-C).", "pydefect, finite-size charge corrections, 6 runs: 2 to 3 s each on 4 vCPUs, summing to 15 s.", "Its runs, timed or not, include those on the perfect crystal, and any on an element, but not those behind its hull of competing phases."]}}